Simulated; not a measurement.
{"formula": "K2TeCl6", "space_group": "P2_1/c", "property": "band gap", "method": {"name": "HSE06, without phonons or spin–orbit coupling, but for the values that name the coupling", "program": "dft", "known_error": "In our tests on 150 semiconductors to which it gave 1 to 4 eV, HSE06 missed the measured gap by 0.3 eV on average, and was up to about 1 eV too narrow in ionic ones."}, "notes": ["The change that spin–orbit coupling makes to the gap is from HSE06 made self-consistent with it.", "In our tests on 16 gaps under 4 eV, HSE06 with the coupling was 0.2 eV narrower than measured on average, and it can be 1 eV narrower in an ionic crystal.", "Coordinates of k are in the reciprocal axes of the conventional cell."], "structure": {"cell": {"a": 6.997, "b": 7.328, "c": 12.099, "beta": 124.46}, "sites": [["K", "4e", 0.2713, 0.0683, 0.7505], ["Te", "2a", 0, 0, 0], ["Cl", "4e", 0.1769, 0.0079, 0.2507], ["Cl", "4e", 0.229, 0.7095, 0.0335], ["Cl", "4e", 0.3353, 0.1957, 0.0387]], "relaxed_in": "r²SCAN+rVV10", "starting_structure": "a calculated one from the Materials Cloud three-dimensional crystals database, as copied in the data set Massive Atomic Diversity"}, "values": {"band_gap_eV": 3.43, "gap_type": "indirect", "valence_top_at": "Γ", "conduction_bottom_at": "zone-boundary point k = (0.5, 0, 0)", "least_direct_gap_eV": 3.63, "least_direct_gap_at": "zone-boundary point k = (0.5, 0, 0)", "band_gap_with_spin_orbit_eV": 3.22, "least_direct_gap_with_spin_orbit_eV": 3.3}, "ground_state": {"method": "r²SCAN+rVV10", "program": "dft", "energy_above_hull_meV_per_atom": 0, "band_gap_eV": 2.89, "band_gap_with_spin_orbit_eV": 2.71, "magnetic_order": "none"}, "run_times": {"this_property": ["HSE06 single point with band energies (18 atoms, 24 k-points, bands at 5 k-points): 33 s on 32 vCPUs (AMD EPYC).", "HSE06 single point with band energies (18 atoms, 8 k-points, bands at 1 k-point): 22 s on 16 vCPUs (AMD EPYC).", "HSE06+SOC single point with band energies (18 atoms, 8 k-points, bands at 1 k-point): 68 s on 32 vCPUs (AMD EPYC).", "Together these used 60 vCPU-minutes."]}}